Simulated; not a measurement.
{"formula": "La8PTe4S3", "space_group": "R-3m", "property": "Bader charges", "method": {"name": "r²SCAN+rVV10, with Bader's analysis of the density", "program": "our DFT code", "known_error": "In our tests on over 100 crystals, our DFT code's and VASP's mean charges of an element differed by 0.01 e in the median, and by about 0.3 e at most, in perchlorates, where our DFT code's match a calculation with all the electrons."}, "notes": ["A Bader charge is not an oxidation state: in a salt it's usually smaller, and in an alloy it also counts how the atoms share the space.", "Our own script averages the atoms' charges, and gives any maximum of the density on a bond between two like atoms of a non-metal or metalloid to those atoms.", "Electrons between the atoms, as in an electride, count as an atom's unless the density has a maximum there.", "The values leave out spin–orbit coupling."], "values": {"mean_charges_e": {"La": 1.53, "P": -1.97, "Te": -1.35, "S": -1.62}, "mean_basin_volumes_Å3": {"La": 23.7, "P": 31.9, "Te": 41.4, "S": 28.8}}, "structure": {"cell": {"a": 8.639, "c": 21.993}, "sites": [["La", "6c", 0, 0, 0.2628], ["La", "18h", 0.1657, 0.8343, 0.0707], ["P", "3a", 0, 0, 0], ["Te", "3b", 0, 0, 0.5], ["Te", "9d", 0.5, 0, 0.5], ["S", "9e", 0.5, 0, 0]], "relaxed_in": "r²SCAN+rVV10", "starting_structure": "a calculated one from the Alexandria database"}, "ground_state": {"method": "r²SCAN+rVV10", "program": "our DFT code", "energy_above_hull_meV_per_atom": 0, "magnetic_order": "none"}, "run_times": {"this_property": ["Our DFT code, r²SCAN+rVV10 single point with Bader charges (16 atoms, 448 k-points): 16 s on 16 vCPUs (AMD EPYC)."]}}